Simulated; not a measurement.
{"formula": "InGa3N4", "space_group": "P-43m", "property": "surface energy and band edges", "of": {"face": "(2 2 1)", "terminations": ["2 N, with InGa at 0.41 Å beneath it as cut", "2 Ga, with N at 0.27 Å beneath it as cut"]}, "method": {"name": "r²SCAN on a slab", "program": "dft"}, "notes": ["The cut breaks 9.4 Ga–N (1.97 Å) and 3.1 In–N (2.12 Å) bonds per nm², for the two new faces together.", "The slab's two sides differ, so its energy and stress are their means, and any pair of numbers is in the order of the terminations.", "The slab is bare and stoichiometric. A learned potential (PET-OMat) chose its cut.", "The remaining notes are on the crystal's structure and ground state.", "The gap in r²SCAN is typically 20 to 30% too narrow, by our tests."], "caution": "Some of these results are doubtful; see the notes after them.", "values": {"mean_surface_energy_J_per_m2": null, "ionisation_energy_eV": null, "electron_affinity_eV": null}, "structure": {"cell": {"a": 4.623}, "sites": [["In", "1a", 0, 0, 0], ["Ga", "3c", 0, 0.5, 0.5], ["N", "4e", 0.2645, 0.2645, 0.2645]], "relaxed_in": "r²SCAN", "starting_structure": "a calculated one from the Alexandria database", "slab": {"atoms": 88, "thickness_A": 17.0, "surface_cell": {"a": 6.54, "b": 10.34, "gamma": 71.6}}}, "ground_state": {"method": "r²SCAN", "program": "dft", "energy_above_hull_meV_per_atom": 55, "magnetic_order": "none"}, "notes_on_the_results": {"notes": ["As cut, the slab seems to have an electric field inside, from a polar cut or from charge that passes between its sides, and it wasn't relaxed. Another termination of this face needn't have one. Such a field tilts a slab's levels, and makes its energy depend on its thickness. So its figures are unreliable, and none is given as a value."], "on_the_method": {"known_error": "None applies, since it gives no value."}}, "run_times": {"this_property": ["The learned potential PET-OMat, first guess at the structure, which DFT may not use (8 atoms): 8 s on 4 vCPUs (AMD EPYC).", "The learned potential PET-OMat, screening and relaxations of candidate slabs, 5 runs (at most 128 atoms): from 47 s (1 face) to 4.2 min (9 faces) on 16 vCPUs, summing to 16 min.", "r²SCAN single point, 13 runs (cell with vacuum): from 22 s (48 atoms, 20 k-points) to 5.2 min (88 atoms, 81 k-points) on 16 vCPUs (AMD EPYC), summing to 24 min.", "r²SCAN single point, 8 runs: from 7 s (8 atoms, 120 k-points) to 63 s (8 atoms, 2,025 k-points) on 4 vCPUs (AMD EPYC), summing to 3.2 min.", "r²SCAN single point, 4 runs: from 7 s (8 atoms, 160 k-points) to 1.9 min (16 atoms, 1,080 k-points) on 4 vCPUs (Intel Xeon), summing to 3.6 min.", "r²SCAN single point (16 atoms, 1,125 k-points): 5 s on one H100 GPU.", "r²SCAN single point (8 atoms, 3,483 k-points): 2.4 min on 16 vCPUs (Intel Xeon).", "r²SCAN relaxation in a fixed cell (32 atoms, 12 k-points, cell with vacuum, 5 steps): 33 s on 4 vCPUs (AMD EPYC 9R45).", "r²SCAN relaxation in a fixed cell (48 atoms, 12 k-points, cell with vacuum, 5 steps): 29 s on 16 vCPUs (AMD EPYC).", "r²SCAN single point with band energies (48 atoms, 20 k-points, bands at 22 k-points, cell with vacuum): 40 s on 16 vCPUs (AMD EPYC).", "r²SCAN single point with band energies, 2 runs (8 atoms, bands at 1 k-point): 6 s (5×5×5 k-mesh) and 7 s (128 k-points) on 4 vCPUs (AMD EPYC).", "HSE06 single point (8 atoms, 128 k-points): 8 s on 16 vCPUs (Intel Xeon).", "HSE06 single point (32 atoms, 6 k-points, cell with vacuum): 36 s on 16 vCPUs (AMD EPYC).", "Together these used 12 vCPU-hours and 5 s of an H100.", "These runs were for 7 cuts of its faces together."]}}